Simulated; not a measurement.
{"step": "Al(N(CH3)2)* + H* → Al* + HN(CH3)2*", "face": "θ-CuAl₂(001)", "about": "Part of a network of reactions for the thermal atomic layer deposition of CuAl2 on itself. The slab was cut from the crystal at rev-vdW-DF2's lattice (a = 6.044, c = 4.870 Å), and is 7.1 Å thick, with its lowest 55% of atoms held and Al outermost. In rev-vdW-DF2 it had the lowest surface energy of 29 endings of 9 low-index faces that aren't polar, each in its smallest cell, at chemical potentials midway between those of the film's equilibria with its two neighbouring solids. In rev-vdW-DF2's tests of this slab with Cl, CO and an adatom, a finer k-mesh than the energies' moved an energy of adsorption by up to 0.07 eV (5.8%), a wider cell (where the site was the same) by 0.02 eV (1.8%), and more held layers by 0.10 eV (8.0%), where the percentages are of those energies' mean size. The film is taken to be this form of the crystal, though it may grow in another, or be amorphous.", "method": "Plane-wave PAW DFT in our DFT code. rev-vdW-DF2 made the structures and vibrations, from starts that learned potentials proposed, and r²SCAN+rVV10, optB88-vdW and RPBE are single points on those structures. optB88-vdW is close kin to rev-vdW-DF2, so their agreement shows little, and RPBE has no dispersion, so it binds large fragments too weakly. A star marks what is adsorbed. Each fragment is alone in its cell on a clean face, where a film that grows is crowded and rough. Energies are electronic, with no zero-point energy unless they say so. The slab is Al64Cu24, with its lowest 48 atoms held, in a cell of 1.46 nm² by 25 Å, with a dipole correction. Its k-mesh is 3×3 for structures and 3×3 for energies, which are extrapolated from a Gaussian smearing of 0.2 eV. Each energy had a search for lower electronic states. rev-vdW-DF2's also tested for a magnet, and the other methods have spin only where it found one. Wavenumbers are with the slab held still, so by the reduced mass the stretch of a bond to one of its atoms is too low, by up to about half where that atom is much the lighter. Reactants and products are each at their lowest found, and apart, from runs that aren't among those timed here. Atoms count as bonded within 1.22 times the sum of their covalent radii plus 0.1 Å, and hollows of different stacking aren't told apart.", "search": "The learned potential PET-MAD began 18 scans and 40 guesses with the bonds half made, and refined the lowest. Another learned potential climbed from 32 copies of the lowest tops. DFT tried 1 of the lowest paths, and a lower one may exist. Moves between sites and conformers are taken to be faster than the step. One calculator jumped between all these structures, which is the likely cause of any warning on its trajectory's energy.", "known_errors": ["Against 15 barriers of small molecules on Ru, Rh, Ir and NiAl, derived from measurements (three are those of functionals that match molecular beams, one of them RPBE), the mean absolute error was 0.41 eV (46% of the mean size) in rev-vdW-DF2, 0.50 (55%) in r²SCAN+rVV10, 0.35 (39%) in optB88-vdW and 0.16 (18%) in RPBE. On average rev-vdW-DF2 put the 7 from the gas 0.56 eV (77%) too low, the 5 splittings on the surface 0.29 eV (31%) too low and the 3 recombinations 0.28 eV (22%) too high. In rev-vdW-DF2, 29 differences between them of over 0.2 eV (0.87 on average) were 58% off, and 86% had the right sign. So rev-vdW-DF2 missed our pass mark (0.2 eV and 25%, with differences under 50% off and 85% right in sign). RPBE met it. Trends between faces are barely tested. No measured case had a halogen, a precursor or a large ligand, or was on Mo or a silicide.", "In all 26 whole reactions that were checked against tabulated enthalpies (of metal halides, carbonyls and RuO₄), all four methods put the way from the gaseous precursor to the film too far uphill, by a mean 1.6 to 1.9 eV a molecule (47% to 57% of the mean size). Their spread doesn't show this error, and how it's shared among the steps is unknown.", "A random 162 steps were searched again on PET-MAD alone, about three times as hard and from another seed. In rev-vdW-DF2 its top was over 0.1 eV lower (about 14% of a typical barrier) in 24, and that much higher in 11. Only 10 of the lower ones were converged saddles that lead to the products, and those were at most 0.5 eV lower.", "As a test of the program alone, VASP made r²SCAN+rVV10 single points on the same structures for 1099 steps of smaller fragments without spin. Its barriers differed from our DFT code's by a mean 0.004 eV (0.6% of their mean size), and by at most 0.03."], "outcome": "The top is a saddle that was converged on DFT's forces, with a negative curvature along its mode. DFT relaxations from its two sides gave the structures before and after it. Those could stop at 0.05 eV/Å, so either may be a shelf and no true minimum. It's the highest point of a path of several stages, not all of which DFT followed.", "top_above_the_reactants_eV": {"rev-vdW-DF2": 1.3, "r²SCAN+rVV10": 1.31, "optB88-vdW": 1.4, "RPBE": 1.02, "range": "0.38 eV, 30% of their mean size (0.10 eV without RPBE)"}, "reaction_energy_eV": {"rev-vdW-DF2": -0.12, "r²SCAN+rVV10": -0.21, "optB88-vdW": -0.02, "RPBE": -0.26, "range": "0.24 eV, 157% of their mean size (0.19 eV without RPBE)", "signs": "too near zero to tell"}, "rates": {"about": "By transition-state theory, at kT/h over the highest in free energy of the top and the two sides, with no tunnelling, diffusion or count of equivalent paths. Where two fragments meet, a constant is per site, and is to be multiplied by both coverages. The adsorbate's atoms vibrate harmonically on a rigid slab, with imaginary modes and those under 50 cm⁻¹ raised to that, which understates the entropy of what is loosely bound.", "°C": [200, 300, 400], "forward": {"rev-vdW-DF2_zero_point_change_to_the_top_eV": -0.06, "rev-vdW-DF2_prefactor_over_the_top_at_300_°C_per_s": "7.3e+13", "log10_rate_constant_per_s": {"rev-vdW-DF2": [0.6, 3.0, 4.7], "r²SCAN+rVV10": [0.5, 2.9, 4.6], "optB88-vdW": [-0.4, 2.1, 3.9], "RPBE": [3.6, 5.4, 6.7], "range": [4.0, 3.3, 2.8], "range_without_RPBE": [1.0, 0.9, 0.8]}}, "backward": {"rev-vdW-DF2_zero_point_change_to_the_top_eV": -0.24, "rev-vdW-DF2_prefactor_over_the_top_at_300_°C_per_s": "2.3e+13", "log10_rate_constant_per_s": {"rev-vdW-DF2": [0.7, 3.0, 4.6], "r²SCAN+rVV10": [-0.3, 2.2, 3.9], "optB88-vdW": [0.7, 3.0, 4.6], "RPBE": [2.2, 4.2, 5.7], "range": [2.5, 2.0, 1.8], "range_without_RPBE": [1.0, 0.8, 0.7]}}}, "in_rev-vdW-DF2": {"apart": {"Al(N(CH3)2)*": "Al to 4 Al and 1 Cu; N to 1 Al", "H*": "H to 1 Al", "Al*": "Al to 4 Al and 1 Cu", "HN(CH3)2*": "N to 1 Al"}, "along_the_path": {"before": {"eV_against_the_top_on_the_structures_mesh": -1.4, "parting_Al1–N6_Å": 1.95, "forming_N6–H11_Å": 3.24, "bonded": "Al to 3 Al and 1 Cu; N to 1 Al; H to 1 Al"}, "top": {"eV_against_the_top_on_the_structures_mesh": 0.0, "parting_Al1–N6_Å": 1.92, "forming_N6–H11_Å": 1.51, "bonded": "Al to 4 Al and 1 Cu; H to 1 Al"}, "after": {"eV_against_the_top_on_the_structures_mesh": -0.98, "parting_Al1–N6_Å": 2.11, "forming_N6–H11_Å": 1.03, "bonded": "Al to 4 Al and 1 Cu"}}, "at_the_top": {"bonds_to_the_slab_Å": {"Al1–Al(s)": [2.61, 2.71, 2.71, 2.81], "Al1–Cu(s)": [2.63], "H11–Al(s)": [1.9]}, "own_bonds_Å": {"Al1–N6": 1.92, "C2–N6": 1.46, "N6–C7": 1.46, "Al1–H11": 1.98}, "bader_charge_e": -0.13, "bader_charges_e": {"Al1": 0.81, "C2": 0.33, "N6": -1.23, "C7": 0.33}, "work_function_eV": {"clean": 4.06, "with_it": 3.66}, "d_band_centre_of_the_bonded_atoms_when_clean_eV": -3.8, "largest_move_of_a_slab_atom_Å": 0.33, "wavenumbers_cm-1": "1124i 48 69 76 133 138 165 191 199 230 310 366 559 806 902 999 1034 1069 1131 1152 1220 1383 1407 1418 1430 1437 1455 2888 2891 2939 2945 2978 2982", "structure_Å": "Al1 0.00 0.00 1.62; C2 -0.49 -1.71 3.98; H3 0.04 -2.52 4.51; H4 -1.20 -2.15 3.26; H5 -1.06 -1.13 4.72; N6 0.46 -0.86 3.27; C7 1.57 -0.40 4.09; H8 1.23 0.32 4.86; H9 2.32 0.10 3.46; H10 2.06 -1.25 4.60; H11 1.00 -1.64 2.09; Cu(s) 0.08 -0.16 -1.01; Al(s) -1.99 -1.11 0.15; Al(s) -0.97 1.99 0.24; Al(s) 1.16 -2.17 0.27; Al(s) 2.11 0.89 0.18"}}, "run_times": ["a search for a fragment's poses with the learned potential PET-MAD (98 atoms): 475 s on 16 vCPUs (AMD EPYC).", "a search for a step's saddles with the learned potential PET-MAD (99 atoms): 2,166 s on 16 vCPUs (Intel Xeon).", "rev-vdW-DF2 search for a saddle and its ends in our DFT code, with the learned potential PET-MAD choosing the steps (99 atoms): 2,226 s on 16 vCPUs (Intel Xeon).", "rev-vdW-DF2 relaxation of a slab in our DFT code (88 atoms): 45 s on 16 vCPUs (AMD EPYC).", "rev-vdW-DF2 single point on a slab in our DFT code, with a search for lower electronic states, 3 runs (88 to 99 atoms): 29 to 781 s each on 16 vCPUs (AMD EPYC, Intel Xeon).", "r²SCAN+rVV10 single point on a slab in our DFT code, with a search for lower electronic states, 2 runs (88 to 99 atoms): 112 to 139 s each on 16 vCPUs (AMD EPYC).", "optB88-vdW single point on a slab in our DFT code, with a search for lower electronic states, 2 runs (88 to 99 atoms): 32 to 42 s each on 16 vCPUs (AMD EPYC).", "RPBE single point on a slab in our DFT code, with a search for lower electronic states, 2 runs (88 to 99 atoms): 33 to 34 s each on 16 vCPUs (AMD EPYC).", "searches for saddles and their ends with a learned potential, and not DFT (99 atoms): 25 s on one shared H100.", "rev-vdW-DF2 force constants of an adsorbate by finite differences in our DFT code, 2 runs (99 atoms): 609 to 744 s each on 16 vCPUs (AMD EPYC)."]}